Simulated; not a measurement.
{"formula": "BiCr2GeO8", "space_group": "Cmmm", "property": "relaxed structure and formation energy", "method": {"name": "r²SCAN+U (U = 1 eV on Cr)", "program": "dft", "known_error": "On oxides and halides with a U in our tests, it missed measured formation enthalpies by 0.03 eV per atom and volumes by 1% on average. Its competing phases and elements may have used any of our builds. Put on one zero, their energies agreed within 0.13 meV per atom in nine of ten, but about one magnetic run in fifty ended in another state."}, "notes": ["A learned potential took the relaxation's first steps, and DFT finished it. No distortion of lower symmetry was looked for, except any that an order of spins or orbitals brings, so the crystal may be unstable against one.", "The values with spin–orbit coupling rest on a further run, with no atom moved and the spins started along c. All the others leave it out. In our tests on four compounds of Pb, formation energies lay 0.12 eV per atom below measured enthalpies on average without the coupling, and 0.03 below with it.", "The hull is built from a list of measured and predicted phases of these elements, in the same method. Most of those were relaxed by a learned potential and then loosely by DFT, which in a few left the potential's cell as it was.", "The energies of the metals with a U, and of O₂, F₂ and Cl₂, each have a shift that is fitted to measured formation enthalpies.", "The states at the Fermi level are averaged over about 0.1 eV.", "A label such as O1 counts that element's sites, in the structure's order.", "Our list of phases has no other structure of this formula, so none was compared.", "r²SCAN+U can choose the wrong magnetic order, or give one to a crystal that really has none."], "caution": "Some of these results are doubtful; see the notes after them.", "structure": {"cell": {"a": 6.428, "b": 6.461, "c": 6.112}, "sites": [["Bi", "2a", 0, 0, 0], ["Cr", "4l", 0, 0.5, 0.2634], ["Ge", "2d", 0, 0, 0.5], ["O", "4g", 0.3197, 0, 0], ["O", "4h", 0.3028, 0, 0.5], ["O", "8n", 0, 0.1973, 0.2732]], "relaxed_in": "r²SCAN+U (U = 1 eV on Cr)", "before_relaxation": {"source": "a calculated one from the Alexandria database", "space_group": "Cmmm", "cell": {"a": 6.547, "b": 6.59, "c": 6.221}, "sites": [["Bi", "2a", 0, 0, 0], ["Cr", "4l", 0, 0.5, 0.2624], ["Ge", "2d", 0, 0, 0.5], ["O", "4g", 0.3209, 0, 0], ["O", "4h", 0.302, 0, 0.5], ["O", "8n", 0, 0.1963, 0.2741]]}}, "values": {"formation_energy_eV_per_atom": -1.745, "energy_above_hull_meV_per_atom": 103, "band_gap_eV": 0.0, "states_at_fermi_level_per_eV_per_atom": 0.24, "unenhanced_sommerfeld_coefficient_mJ_per_K2_per_mol_of_atoms": 0.56, "density_g_per_cm3": 6.72, "volume_Å3_per_atom": 10.58, "magnetic_order": "ferromagnetic", "kind_of_order_is_decided_in_this_method": true, "net_moment_μB_per_formula_unit": 5.0, "formation_energy_with_spin_orbit_eV_per_atom": -1.706, "band_gap_with_spin_orbit_eV": 0.0, "states_at_fermi_level_with_spin_orbit_per_eV_per_atom": 0.24, "dimensions_of_bonding": 3, "is_polar": false, "nearest_neighbours_Å": {"Ge–O": 1.88, "Cr–O": 1.92, "Bi–O": 2.05}, "neighbours": {"Bi": "6 O (2 at 2.05 and 4 at 2.10 Å) [BiO₆ octahedron, angles 75 to 105°]", "Cr": "6 O (2 at 1.92, 2 at 1.96 and 2 at 1.98 Å) [CrO₆ octahedron, angles 72 to 103°]", "Ge": "6 O (4 at 1.88 and 2 at 1.95 Å) [GeO₆ octahedron, angles 85 to 95°]", "O1": "2 Cr at 1.98 Å and 1 Bi at 2.05 Å", "O2": "2 Cr at 1.92 Å and 1 Ge at 1.95 Å", "O3": "1 Ge at 1.88 Å, 1 Cr at 1.96 Å and 1 Bi at 2.10 Å"}, "shortest_distances_of_other_pairs_Å": {"Cr–Cr": 2.89, "Bi–Ge": 3.06, "Cr–Ge": 3.52, "Bi–Cr": 3.59}, "lowest_mixture_of_other_formulas": [{"formula": "CrO2", "space_group": "P4_2/mnm", "share_of_atoms": 0.375, "formation_energy_eV_per_atom": -2.077, "structure_is_from": "the Materials Project"}, {"formula": "Bi6Cr2O15", "space_group": "Ccc2", "share_of_atoms": 0.287, "formation_energy_eV_per_atom": -1.566, "structure_is_from": "the Materials Project"}, {"formula": "GeO2", "space_group": "P4_2/mnm", "share_of_atoms": 0.25, "formation_energy_eV_per_atom": -1.917, "structure_is_from": "the Materials Project"}, {"formula": "Bi2Cr4O15", "space_group": "P-1", "share_of_atoms": 0.087, "formation_energy_eV_per_atom": -1.592}], "energy_above_that_mixture_meV_per_atom": 103}, "notes_on_the_results": {"notes": ["Through its 6 O, Bi shares edges with 2 Ge, and corners with 8 Cr. Through its 6 O, Cr shares edges with 2 Cr, and corners with 4 Bi and 4 Ge. Through its 6 O, Ge shares edges with 2 Bi, and corners with 8 Cr.", "The formation energy is relative to rhombohedral Bi, Cr's fitted energy, diamond Ge and O₂'s fitted energy.", "Occupations of the d shells' natural orbitals, out of 1 for each spin, with U = 1 eV on Cr: Cr, majority 0.97, 0.87 × 2, 0.34 × 2 and minority 0.27, 0.26, 0.11 × 2, 0.08.", "The electrons with a U may settle in several states, and this is the lowest that a search found in this cell.", "The crystal comes out as a metal with its U, which suits insulators: a U favours moments, and an order of charges or orbitals that would open a gap can be missed."]}, "run_times": {"relaxation_and_ground_state": ["The learned potential PET-OMat, first guess at the structure, which DFT may not use (12 atoms): 11 s on 4 vCPUs (AMD EPYC).", "r²SCAN+U single point, 19 runs (12 atoms): from 8 s (72 k-points, spin-polarised) to 31 s (256 k-points, spin-polarised, light settings) on 4 vCPUs, summing to 4.3 min.", "r²SCAN+U single point, 16 runs (spin-polarised): from 8 s (24 atoms, 5×5×5 k-mesh, light settings) to 68 s (48 atoms, 192 k-points) on 16 vCPUs, summing to 5.4 min.", "r²SCAN+U search for the lowest filling of the orbitals, 2 runs (12 atoms, 32 k-points, spin-polarised, light settings): 8 to 10 s each on 4 vCPUs (AMD EPYC).", "r²SCAN+U relaxation, 4 runs (spin-polarised): from 20 s (12 atoms, 300 k-points, 6 steps) to 84 s (48 atoms, 72 k-points, 6 steps) on 16 vCPUs (AMD EPYC), summing to 3.3 min.", "r²SCAN+U single point with band energies, 5 runs (12 atoms, 768 k-points, spin-polarised): from 17 s (bands at 15 k-points) to 34 s (bands at 884 k-points) on 16 vCPUs (AMD EPYC), summing to 1.9 min.", "r²SCAN+U single point with density of states (12 atoms, 245 k-points, 1,960-point k-mesh for the density of states, spin-polarised): 14 s on 16 vCPUs (AMD EPYC).", "r²SCAN+U+SOC single point with density of states (12 atoms, 245 k-points, 1,960-point k-mesh for the density of states): 48 s on 16 vCPUs (AMD EPYC).", "Together these used 3.4 vCPU-hours."]}}